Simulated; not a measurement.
{"material": "amorphous SiO₂/largely crystalline HfO₂ with an oxide layer of 50% Ce and 50% Sn", "family": "dipole layers between amorphous silica and largely crystalline hafnia", "design": {"dopant": "Sn", "codopant": "Ce", "share": 50}, "added_cations_1e14_per_cm2": {"Ce": 3.63, "Sn": 3.63}, "method": "Learned potentials made this structure. NEP89 quenched the two films, and PET-MAD relaxed them, and then, with every mass set to 25 u, melted the middle of the stack at 5000 K, held it at 3200 K for 4.5 ps, cooled it to 1400 K in 9 ps and then to 100 K, and relaxed it. r²SCAN at 500 eV (PAW, Γ point, dipole correction) then relaxed it for up to 12 steps, towards 0.12 eV/Å. Atoms tagged 0 stayed where the potentials put them, and those tagged 2 moved as one body. The undoped stacks' and crystalline oxides' values were calculated beforehand in the DFT code, with the same PAW files. A threshold shift is the vacuum step of a blank, which is the same stack with a layer of HfO₂, less this stack's.", "check_against_measurements": "This method missed its check: for six elements, differences between mean shifts were 0.32 V off, where 0.25 was allowed and predicting no change gives 0.44. That supports a large change's direction, and not its size. The other quantities are unchecked. No measured shift was compared for Ce. No measured shift was compared for Sn.", "limits": "There is no silicon channel, gate metal or fixed charge, and the layer was put at the interface by hand. The potentials have no explicit long-range electrostatics. PET-MAD's energies favour large dipoles more than r²SCAN's do, so it probably exaggerates differences between layers. The slab's free faces can set its gap. The melt's height is fixed by an assumed volume for each oxide, which the added thickness mostly repeats.", "note": "This is one small glass. Its step scatters from glass to glass by 0.6 to 1.2 V, depending on the layer, so only the mean of many is a prediction. A state's shares are as the DFT code divides it among the atoms, and another division would give other shares.", "zero_of_the_shifts": "The blank only adds HfO₂ to HfO₂, which should shift nothing, yet its vacuum step lies 0.26 ± 0.05 V from that of the stack with no layer, for an unknown cause. So the zero of these shifts is unsure by about that much, and those from the blank were mostly more negative than the measured ones.", "threshold_shift_of_all_cells_V": {"mean": -0.331, "standard_error": 0.055, "cells": 119, "mean_from_the_stack_with_no_layer": -0.073}, "r2SCAN": {"vacuum_step_hafnia_less_silica_eV": -1.617, "slab_gap_eV": 0.913, "highest_filled_state_shares": {"Si": 0.0, "O": 0.95, "Hf": 0.05, "Ce": 0.0, "Sn": 0.0}, "lowest_empty_state_shares": {"Si": 0.0, "O": 0.04, "Hf": 0.0, "Ce": 0.96, "Sn": 0.0}, "threshold_shift_V": -0.249, "largest_force_left_eV_per_angstrom": 0.085, "dopants": {"Ce": {"effective_coordination_number": 4.72, "oxygen_bond_angstrom": 2.238, "share_of_its_oxygens_on_Si": 0.47, "share_of_its_oxygens_on_Hf": 0.47}, "Sn": {"effective_coordination_number": 5.02, "oxygen_bond_angstrom": 2.04, "share_of_its_oxygens_on_Si": 0.5, "share_of_its_oxygens_on_Hf": 0.4}}, "Si_O_Si_bridges": 40, "oxygens_on_one_Si": 16, "O_O_bonds": 0}, "structure_from_the_learned_potentials": {"cell_angstrom": [10.5, 10.5, 29.0], "elements": "Si O O O O Si O Si O O O O O O O O Si O O O O Si Si O Si Si Si Si O O O O O O O O O Si O O O Si Si O O O Si O Si Si Si Si O O Si O O O O O O O Si Si O O Si Si O Si O O O O O O O Hf O O O O O O Hf Hf Hf Hf Hf Hf Hf O O Hf Hf Hf Hf Hf Hf Hf Hf Hf Hf O O O O O Hf O O O Hf O O Hf O O O O O O O O O O O O O Hf O O Hf O O O O O Hf O O O O O Ce Ce Ce O O O O O Sn O O Sn Sn O O O O Ce O O O O O Sn", "tags": "000001100110010111111111100010001000000110111110011101001001010011111110221112121112121112222121111112212212211121221112221222122211222211122112111111111111111111111111", "positions_angstrom": [[9.438, 1.567, 7.21], [3.667, 6.087, 7.37], [10.252, 8.343, 5.59], [7.912, 2.169, 7.363], [0.241, 3.894, 8.491], [0.646, 7.881, 11.787], [8.775, 4.816, 13.485], [0.986, 3.529, 7.118], [6.335, 0.138, 7.124], [5.476, 6.35, 9.116], [6.675, 10.274, 10.885], [3.45, 8.221, 8.893], [4.907, 9.695, 5.233], [1.614, 2.339, 10.265], [9.073, 8.654, 8.089], [1.082, 2.774, 15.013], [10.391, 5.194, 13.44], [5.49, 10.042, 15.499], [1.11, 5.327, 10.341], [3.915, 7.29, 13.425], [2.236, 8.071, 11.569], [6.63, 8.712, 11.355], [3.823, 1.062, 12.802], [0.201, 6.515, 12.563], [10.18, 4.946, 9.598], [6.342, 1.71, 7.48], [2.511, 9.424, 8.303], [1.383, 8.343, 5.793], [0.088, 1.128, 13.649], [2.467, 2.821, 7.24], [5.47, 8.047, 7.173], [5.261, 2.635, 6.664], [6.305, 5.223, 11.192], [9.355, 0.16, 6.429], [1.267, 4.969, 6.444], [10.402, 2.577, 6.354], [9.43, 6.233, 8.83], [3.481, 10.419, 5.644], [10.253, 1.352, 8.604], [1.759, 10.326, 9.421], [5.057, 8.276, 11.196], [2.72, 5.62, 6.123], [4.525, 3.77, 13.83], [9.127, 4.312, 10.65], [6.007, 1.721, 9.113], [6.961, 8.39, 12.946], [1.087, 2.422, 13.46], [7.583, 8.795, 5.844], [6.082, 9.27, 6.309], [6.116, 1.296, 10.69], [3.752, 7.534, 11.838], [9.076, 7.725, 9.424], [2.229, 6.995, 5.359], [10.273, 0.598, 11.111], [9.071, 9.065, 6.5], [2.196, 9.582, 5.074], [8.47, 10.449, 13.25], [1.453, 8.596, 7.399], [3.56, 4.339, 5.456], [7.715, 7.957, 10.34], [3.37, 10.364, 7.285], [10.335, 8.075, 10.402], [4.518, 7.212, 8.182], [3.714, 2.834, 6.143], [0.173, 9.092, 12.771], [4.191, 4.026, 9.797], [9.946, 0.027, 12.598], [5.005, 5.342, 10.288], [3.869, 4.441, 15.16], [0.744, 1.053, 9.852], [4.635, 1.357, 11.43], [3.457, 1.497, 5.214], [0.421, 9.768, 21.899], [3.926, 1.994, 22.107], [2.075, 7.54, 16.158], [0.678, 0.778, 18.072], [10.117, 9.508, 15.662], [7.424, 0.522, 23.488], [5.688, 3.428, 20.309], [7.42, 9.768, 21.901], [5.945, 0.523, 19.693], [5.739, 5.923, 19.847], [2.146, 3.385, 20.324], [5.672, 6.929, 23.919], [7.473, 4.725, 19.724], [3.924, 0.52, 23.487], [9.345, 2.156, 18.372], [7.476, 9.598, 19.751], [2.247, 7.332, 18.454], [2.172, 8.359, 22.384], [9.173, 3.112, 22.403], [9.171, 4.486, 23.873], [2.174, 1.672, 23.923], [0.54, 0.785, 15.979], [5.673, 8.359, 22.383], [0.382, 9.812, 19.687], [2.258, 2.054, 18.78], [5.631, 2.209, 18.627], [5.645, 7.266, 18.253], [3.927, 4.857, 19.843], [3.998, 9.901, 19.742], [7.422, 5.779, 23.498], [3.922, 5.779, 23.498], [5.61, 8.532, 20.229], [9.172, 6.928, 23.919], [5.671, 9.733, 23.85], [0.558, 3.392, 18.256], [2.17, 4.486, 23.872], [5.674, 3.111, 22.404], [3.953, 8.585, 18.158], [3.95, 0.83, 18.235], [2.191, 0.515, 20.074], [0.422, 5.778, 23.497], [3.918, 3.391, 18.519], [3.921, 4.519, 21.918], [0.423, 0.522, 23.487], [5.706, 2.213, 16.642], [9.001, 0.475, 19.38], [0.508, 8.502, 18.157], [0.422, 4.52, 21.917], [5.672, 4.487, 23.872], [7.423, 4.521, 21.917], [2.2, 8.562, 20.164], [0.423, 1.997, 22.108], [9.175, 9.731, 23.852], [2.171, 6.928, 23.917], [7.126, 8.61, 18.087], [3.923, 7.242, 22.102], [0.422, 7.242, 22.1], [9.173, 8.358, 22.384], [9.116, 5.803, 19.652], [9.294, 3.321, 20.25], [2.174, 3.111, 22.404], [9.174, 1.671, 23.925], [7.422, 7.242, 22.101], [7.425, 1.997, 22.109], [3.81, 6.021, 18.067], [7.518, 3.071, 18.433], [0.33, 4.828, 19.762], [5.676, 1.671, 23.926], [2.174, 9.734, 23.852], [0.762, 5.948, 17.684], [9.228, 8.659, 20.319], [3.918, 9.767, 21.899], [7.593, 9.285, 14.802], [2.031, 4.467, 16.319], [3.774, 8.602, 15.055], [3.816, 10.057, 13.284], [2.323, 1.715, 12.71], [0.438, 5.497, 14.944], [2.556, 2.332, 16.735], [4.458, 2.052, 14.05], [0.033, 7.564, 16.308], [0.668, 3.844, 12.741], [9.334, 1.686, 16.461], [2.501, 4.009, 10.853], [7.637, 4.084, 11.981], [8.647, 7.219, 15.618], [3.754, 6.096, 11.058], [7.117, 2.272, 11.515], [6.103, 4.22, 13.749], [6.967, 5.656, 15.58], [5.68, 7.244, 15.989], [3.564, 3.998, 12.564], [2.566, 10.468, 15.687], [6.939, 5.596, 17.652], [2.096, 5.915, 19.96], [4.183, 1.151, 16.054]]}, "structure_after_r2SCAN": {"cell_angstrom": [10.5, 10.5, 29.0], "elements": "Si O O O O Si O Si O O O O O O O O Si O O O O Si Si O Si Si Si Si O O O O O O O O O Si O O O Si Si O O O Si O Si Si Si Si O O Si O O O O O O O Si Si O O Si Si O Si O O O O O O O Hf O O O O O O Hf Hf Hf Hf Hf Hf Hf O O Hf Hf Hf Hf Hf Hf Hf Hf Hf Hf O O O O O Hf O O O Hf O O Hf O O O O O O O O O O O O O Hf O O Hf O O O O O Hf O O O O O Ce Ce Ce O O O O O Sn O O Sn Sn O O O O Ce O O O O O Sn", "tags": "000001100110010111111111100010001000000110111110011101001001010011111110221112121112121112222121111112212212211121221112221222122211222211122112111111111111111111111111", "positions_angstrom": [[9.438, 1.567, 7.21], [3.667, 6.087, 7.37], [10.252, 8.343, 5.59], [7.912, 2.169, 7.363], [0.241, 3.894, 8.491], [0.818, 7.872, 11.678], [9.017, 4.78, 13.42], [0.986, 3.529, 7.118], [6.335, 0.138, 7.124], [5.557, 6.363, 9.034], [6.856, 10.238, 10.853], [3.45, 8.221, 8.893], [4.907, 9.695, 5.233], [1.679, 2.352, 10.213], [9.073, 8.654, 8.089], [1.536, 2.685, 14.87], [10.628, 5.157, 13.296], [5.972, 10.137, 15.341], [1.263, 5.384, 10.204], [4.124, 7.235, 13.328], [2.414, 8.049, 11.521], [6.789, 8.694, 11.366], [4.082, 1.063, 12.665], [0.374, 6.497, 12.443], [10.282, 5.002, 9.562], [6.342, 1.71, 7.48], [2.511, 9.424, 8.303], [1.383, 8.343, 5.793], [0.349, 1.1, 13.555], [2.467, 2.821, 7.24], [5.47, 8.047, 7.173], [5.261, 2.635, 6.664], [6.472, 5.073, 10.952], [9.355, 0.16, 6.429], [1.267, 4.969, 6.444], [10.402, 2.577, 6.354], [9.43, 6.233, 8.83], [3.481, 10.419, 5.644], [10.253, 1.352, 8.604], [1.79, 10.332, 9.422], [5.23, 8.242, 11.137], [2.72, 5.62, 6.123], [4.825, 3.802, 13.584], [9.35, 4.357, 10.711], [6.095, 1.718, 9.099], [7.117, 8.385, 12.957], [1.364, 2.374, 13.322], [7.583, 8.795, 5.844], [6.082, 9.27, 6.309], [6.336, 1.262, 10.629], [3.925, 7.486, 11.746], [9.169, 7.733, 9.41], [2.229, 6.995, 5.359], [10.335, 0.624, 11.07], [9.071, 9.065, 6.5], [2.196, 9.582, 5.074], [8.681, 10.443, 13.262], [1.453, 8.596, 7.399], [3.56, 4.339, 5.456], [7.875, 7.914, 10.399], [3.37, 10.364, 7.285], [10.5, 8.068, 10.301], [4.518, 7.212, 8.182], [3.714, 2.834, 6.143], [0.34, 9.078, 12.665], [4.265, 4.011, 9.627], [10.116, 0.017, 12.542], [5.133, 5.282, 10.143], [4.335, 4.593, 14.904], [0.791, 1.076, 9.81], [4.851, 1.387, 11.305], [3.457, 1.497, 5.214], [1.14, 9.9, 21.556], [4.645, 2.126, 21.764], [2.566, 7.579, 15.889], [1.327, 0.92, 17.801], [10.522, 9.431, 15.5], [8.143, 0.654, 23.145], [6.431, 3.556, 19.968], [8.139, 9.9, 21.558], [6.652, 0.649, 19.307], [6.442, 6.075, 19.555], [2.821, 3.53, 19.987], [6.391, 7.06, 23.576], [8.152, 4.848, 19.421], [4.643, 0.652, 23.144], [10.021, 2.279, 18.1], [8.18, 9.729, 19.403], [2.919, 7.456, 18.149], [2.892, 8.491, 22.041], [9.892, 3.244, 22.06], [9.89, 4.618, 23.53], [2.893, 1.804, 23.58], [0.996, 0.671, 15.757], [6.392, 8.49, 22.04], [1.065, 9.952, 19.392], [2.938, 2.203, 18.475], [6.343, 2.35, 18.268], [6.312, 7.423, 17.965], [4.639, 4.996, 19.521], [4.678, 10.035, 19.4], [8.141, 5.91, 23.155], [4.641, 5.911, 23.154], [6.324, 8.66, 19.844], [9.891, 7.059, 23.576], [6.39, 9.865, 23.507], [1.234, 3.52, 17.918], [2.89, 4.618, 23.529], [6.393, 3.242, 22.061], [4.612, 8.726, 17.792], [4.614, 0.967, 17.914], [2.904, 0.661, 19.76], [1.141, 5.91, 23.154], [4.639, 3.501, 18.26], [4.64, 4.65, 21.575], [1.142, 0.654, 23.144], [6.308, 2.359, 16.275], [9.686, 0.617, 19.133], [1.174, 8.639, 17.874], [1.141, 4.652, 21.574], [6.391, 4.619, 23.529], [8.142, 4.652, 21.574], [2.922, 8.698, 19.822], [1.142, 2.129, 21.765], [9.894, 9.863, 23.508], [2.89, 7.06, 23.574], [7.813, 8.795, 17.656], [4.642, 7.374, 21.759], [1.141, 7.373, 21.757], [9.892, 8.489, 22.041], [9.784, 5.938, 19.344], [9.989, 3.46, 19.918], [2.894, 3.243, 22.06], [9.893, 1.802, 23.582], [8.141, 7.373, 21.758], [8.144, 2.128, 21.766], [4.531, 6.191, 17.769], [8.212, 3.219, 18.074], [1.003, 4.966, 19.447], [6.395, 1.803, 23.583], [2.893, 9.865, 23.509], [1.329, 6.065, 17.466], [9.92, 8.782, 19.968], [4.637, 9.899, 21.556], [7.944, 9.215, 14.839], [2.469, 4.516, 15.983], [4.258, 8.639, 14.874], [4.184, 10.062, 13.156], [2.56, 1.615, 12.566], [0.786, 5.429, 14.758], [3.282, 2.582, 16.449], [4.754, 2.097, 13.851], [0.515, 7.556, 16.172], [0.905, 3.796, 12.622], [9.847, 1.651, 16.254], [2.61, 4.018, 10.71], [7.804, 4.038, 11.879], [9.147, 7.115, 15.427], [3.916, 6.05, 10.974], [7.394, 2.194, 11.428], [6.419, 4.194, 13.476], [7.468, 5.604, 15.333], [6.324, 7.374, 15.689], [3.742, 3.954, 12.414], [3.052, 10.573, 15.548], [7.544, 5.697, 17.371], [2.788, 6.04, 19.619], [4.739, 1.251, 15.813]]}, "run_times": ["melt and quench of 2 cells with the learned potential PET-MAD, 64 runs (168 atoms): 2,200 to 5,643 s each on 4 vCPUs (AMD EPYC, Intel Xeon).", "r²SCAN relaxation, 127 runs (168 atoms): 482 to 7,716 s each on 16 vCPUs (AMD EPYC, Intel Xeon).", "HSE06 single point, 4 runs (168 atoms): 494 to 1,278 s each on 16 vCPUs (AMD EPYC, Intel Xeon)."]}